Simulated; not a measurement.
{"formula": "Mg2PSe", "space_group": "R3m", "property": "lattice thermal conductivity", "of": {"temperature_K": 300}, "method": {"name": "the phonons' Boltzmann equation with three-phonon, four-phonon and isotope scattering, and wave-like tunnelling between branches, on forces from r²SCAN", "program": "The DFT code, phono3py 4.13 and FourPhonon 1.3, with our own scripts for the force constants", "known_error": "In our test of r²SCAN near 300 K on 7 crystals with such strongly damped phonons, it was typically a factor of 1.4 from the measured value, and mostly too low."}, "notes": ["The crystal is taken as perfectly ordered, and any mixing of its elements on one kind of site, as in a solid solution, would usually lower the conductivity, and greatly if their masses differ widely.", "The conductivity is a mean over directions, for the perfect lattice as it is at 0 K, whether or not that survives to this temperature.", "The force constants were fitted to the forces in 170 randomly displaced supercells, with Born charges found by perturbation theory with r²SCAN.", "The strongest bonds set the cubic forces' share, which says little of a loosely held atom.", "The carriers' medians are weighted by the heat that each mode carries, and that of the free path needn't be the product of the other two. These medians follow whichever modes still carry the heat, so more scattering can raise them.", "Branches are counted from the lowest at each wavevector.", "The phonons' mesh has 1,521 wavevectors, and a listed mode's share of the heat is that of all its equivalent wavevectors together. The modes nearest Γ also stand for the longer waves that the mesh misses, so their shares, and those of the lowest frequencies, depend on the mesh.", "Tunnelling between branches is in the conductivity, and is left out of the shares of the heat and of the medians.", "An element's sites are numbered in the order in which the structure lists them.", "Wavevectors q are in the reciprocal axes of the conventional cell."], "caution": "Some of these results are doubtful; see the notes after them.", "values": {"conductivity_W_per_m_K": 2.4, "conductivity_by_axis_W_per_m_K": {"a": 2.7, "b": 2.7, "c": 2.0}, "isotopically_pure_conductivity_W_per_m_K": 2.5, "conductivity_in_100_nm_grains_W_per_m_K": 2.1, "conductivity_by_axis_within_one_100_nm_grain_W_per_m_K": {"a": 2.4, "b": 2.4, "c": 1.4}, "frequency_below_which_heat_is_carried_in_100_nm_grains_cm-1": {"50%": 95, "90%": 195}, "percent_of_heat_by_the_lowest_three_branches_in_100_nm_grains": 49, "lattice_thermal_diffusivity_mm2_per_s": 1.3, "isochoric_heat_capacity_MJ_per_m3_K": 1.93, "heat_carriers": {"median_free_path_nm": 5.2, "median_speed_km_per_s": 2.5, "median_lifetime_ps": 2.6, "percent_of_heat_capacity_that_carries_half_the_heat": 3.4}, "frequency_below_which_heat_is_carried_cm-1": {"50%": 85, "90%": 172}, "percent_of_heat_by_frequency_cm-1": {"0 to 25": 8, "25 to 50": 23, "50 to 75": 12, "75 to 100": 17, "100 to 125": 17, "125 to 150": 10, "150 to 175": 3, "175 to 200": 2, "200 to 225": 1, "225 to 250": 2, "over 250": 5}, "percent_of_heat_by_branch": {"1": 13, "2": 20, "3": 22, "4": 8, "5": 9, "6": 3, "7 to 24": 24}, "modes_that_carry_the_most_heat": [{"branch": 3, "at": "q = (0, 0, 1/3)", "equivalent_wavevectors": 2, "frequency_cm-1": 21, "speed_km_per_s": 6.5, "lifetime_ps": 110, "percent_of_heat": 6.0}, {"branch": 3, "at": "q = (1/13, 0, 0)", "equivalent_wavevectors": 6, "frequency_cm-1": 44, "speed_km_per_s": 5.3, "lifetime_ps": 7.8, "percent_of_heat": 2.4}, {"branch": 2, "at": "q = (1/13, 0, 0)", "equivalent_wavevectors": 6, "frequency_cm-1": 25, "speed_km_per_s": 3.2, "lifetime_ps": 17, "percent_of_heat": 1.9}, {"branch": 3, "at": "q = (0, 0, 2/3)", "equivalent_wavevectors": 2, "frequency_cm-1": 42, "speed_km_per_s": 6.3, "lifetime_ps": 29, "percent_of_heat": 1.8}, {"branch": 3, "at": "q = (1/13, 0, 1/3)", "equivalent_wavevectors": 6, "frequency_cm-1": 46, "speed_km_per_s": 5.2, "lifetime_ps": 6.5, "percent_of_heat": 1.6}, {"branch": 1, "at": "q = (0, 1/13, 1/3)", "equivalent_wavevectors": 6, "frequency_cm-1": 27, "speed_km_per_s": 3.2, "lifetime_ps": 16, "percent_of_heat": 1.5}, {"branch": 2, "at": "q = (0, 1/13, 2/3)", "equivalent_wavevectors": 6, "frequency_cm-1": 38, "speed_km_per_s": 3.4, "lifetime_ps": 18, "percent_of_heat": 1.5}, {"branch": 2, "at": "q = (0, 1/13, 1/3)", "equivalent_wavevectors": 6, "frequency_cm-1": 28, "speed_km_per_s": 3.9, "lifetime_ps": 10, "percent_of_heat": 1.4}], "heat_capacity_weighted_anharmonic_linewidth_percent_of_frequency": 4.0, "cubic_forces_at_classical_thermal_displacements_percent_of_harmonic": 21, "four_phonon_percent_of_heat_carrying_phonons_scattering": 9, "tunnelling_percent_of_conductivity": 15}, "structure": {"cell": {"a": 3.98, "c": 34.365}, "sites": [["Mg", "3a", 0, 0, 0], ["Mg", "3a", 0, 0, 0.0933], ["Mg", "3a", 0, 0, 0.2423], ["Mg", "3a", 0, 0, 0.501], ["P", "3a", 0, 0, 0.8], ["P", "3a", 0, 0, 0.8686], ["Se", "3a", 0, 0, 0.3796], ["Se", "3a", 0, 0, 0.6218]], "relaxed_in": "r²SCAN", "starting_structure": "a calculated one from the Alexandria database"}, "ground_state": {"method": "r²SCAN", "program": "dft", "energy_above_hull_meV_per_atom": 93, "magnetic_order": "none"}, "notes_on_the_results": {"notes": ["The conductivity would be 10% higher without four-phonon scattering, and unchanged in the relaxation-time approximation.", "Our own correction for the longest sound waves, which phono3py's mesh samples poorly, gives 3% of the conductivity.", "The grains' walls are taken to scatter every phonon. The conductivity in grains includes 0.37 W/(m K) of tunnelling, which was calculated again with the walls' scattering added to the modes' widths. The values by axis within one grain include tunnelling.", "Tunnelling isn't calculated again for the mean values without four-phonon scattering and with one isotope of each element, but is held at 0.37 W/(m K).", "By the fitted force constants, the lowest optical mode at Γ is 70 cm⁻¹, moving the atoms mostly perpendicular to c, with 45% of its kinetic energy on Se (45% on Se2), 30% on Mg (14% on Mg2) and 25% on P (20% on P1); and the lowest mode of the waves that double the cell, at q = (0, 0, 3/2), is 38 cm⁻¹, moving the atoms mostly perpendicular to c, with 51% of its kinetic energy on Se (46% on Se2), 31% on Mg (11% on Mg3) and 19% on P (12% on P2). Under 40 cm⁻¹ the fit can be off by tens of cm⁻¹, and can hide a weak instability. A mode can be low because its atoms are heavy, so these shares needn't show which atom is held most loosely.", "At 300 K its phonons are strongly damped. Heat then also shifts their frequencies, which is left out, and can change the value by a third or more.", "A separate calculation of its harmonic spectrum, by frozen waves, found no imaginary mode at its own wavevectors.", "The remaining notes are on the crystal's structure and ground state.", "At its size, the gap in r²SCAN is typically 20 to 40% too narrow, by our tests, and can be under half the real one."]}, "run_times": {"this_property": ["Drawing of randomly displaced supercells: 1 s on 4 vCPUs (AMD EPYC).", "r²SCAN single point, 130 runs: from 11 s (24 atoms, 16 k-points) to 36 s (40 atoms, 8 k-points) on 4 vCPUs, summing to 47 min.", "r²SCAN single point, 44 runs: from 8 s (24 atoms, 32 k-points) to 22 s (40 atoms, 24 k-points) on 16 vCPUs, summing to 8.2 min.", "r²SCAN DFPT permittivity and Born charges with their ground state (8 atoms, 169 k-points, 512-point k-mesh for the density and further k-points of its own for the field's response): 38 s on 16 vCPUs (AMD EPYC).", "phono3py and FourPhonon, phonon Boltzmann transport with three-phonon scattering and randomly sampled four-phonon processes, after a fit of force constants to given forces (8 atoms, 1,521 three-phonon q-points): 2.8 min on 16 vCPUs (AMD EPYC).", "Together these used 6.2 vCPU-hours."]}}